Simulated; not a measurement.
{"formula": "CrCo3As4", "space_group": "Pm", "property": "plasma frequency and Fermi velocity", "method": {"name": "r²SCAN", "program": "The DFT code and BoltzTraP2 26.3.1", "known_error": "In our tests on 28 metals, its plasma frequencies missed the measured ones by 13% in the median and were mostly too high, most of all in the magnets Fe and FeSn, at 1.7 and 2.6 times the measured."}, "notes": ["BoltzTraP2 interpolated the bands from 660 irreducible k-points. The sums over the Fermi surface are at 300 K, without spin–orbit coupling. The plasma frequency is Drude's, unscreened. All electrons are taken to have one mean free path λ, which isn't calculated. Correlations that make electrons heavier are left out.", "These are the figures of the magnetic order that is given, and can change much with that order.", "The remaining notes are on the crystal's structure and ground state.", "r²SCAN puts the magnetic metals Cr, Fe and Co too low in energy beside many of their compounds, so one that has been made can seem unstable, most of all where that element is among its competing phases.", "r²SCAN can give a metal moments that are too large, or that the real one lacks, and can choose the wrong order."], "caution": "The crystal's structure or ground state is in some doubt; see the notes after the results.", "structure": {"cell": {"a": 5.184, "b": 3.559, "c": 6.132, "beta": 90.39}, "sites": [["Cr", "1a", 0, 0, 0], ["Co", "1a", 0.4997, 0, 0.0488], ["Co", "1b", 0.4927, 0.5, 0.5064], ["Co", "1b", 0.9951, 0.5, 0.5642], ["As", "1a", 0.2217, 0, 0.3695], ["As", "1a", 0.7124, 0, 0.6845], ["As", "1b", 0.2974, 0.5, 0.8537], ["As", "1b", 0.7666, 0.5, 0.2041]], "relaxed_in": "r²SCAN", "starting_structure": "a calculated one, made by putting other elements into a structure from the Materials Project or the Crystallography Open Database and relaxing it with the learned potential PET-OMat"}, "values": {"plasma_frequency_eV": 2.6, "rms_fermi_velocity_1e5_m_per_s": 3.18, "resistivity_times_mean_free_path_1e-16_ohm_m2": 24.2, "lowest_plasma_frequency_eV": 1.23, "highest_plasma_frequency_eV": 4.01, "resistivity_times_mean_free_path_along_best_axis_1e-16_ohm_m2": 10.3, "resistivity_times_mean_free_path_along_worst_axis_1e-16_ohm_m2": 94.3}, "ground_state": {"method": "r²SCAN", "program": "dft", "energy_above_hull_meV_per_atom": 55, "magnetic_order": "antiferromagnetic"}, "notes_on_the_results": {"notes": ["The plasma frequency is 4.01 eV along b, 1.65 at 2° from a and 1.23 at 2° from the normal to the ab plane, with a root mean square of 2.60. On their own k-mesh, these sums have 0.36 states per eV and atom at the Fermi level.", "The resistivity times λ is 10.3 × 10⁻¹⁶ Ω m² along b, 61.4 at 7° from a and 94.3 at 7° from the normal to the ab plane, with a harmonic mean of 24.2.", "The remaining notes are on the crystal's structure and ground state.", "Against the structure on which the magnetic orders were first compared, the lowest one's relaxation strains the crystal by up to 1.9% and shifts atoms by up to 0.07 Å."]}, "run_times": {"this_property": ["r²SCAN single point with band energies, 6 runs (16 atoms, 384 k-points, spin-polarised): from 73 s (bands at 99 k-points) to 2.6 min (bands at 320 k-points) on 16 vCPUs (AMD EPYC), summing to 12 min.", "BoltzTraP2, band interpolation and Boltzmann transport, 3 runs (16 atoms, 16 bands): from 6 s (99 irreducible k-points) to 8 s (660 irreducible k-points) on 4 vCPUs (AMD EPYC), summing to 20 s.", "Together these used 3.2 vCPU-hours."]}}